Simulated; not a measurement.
{"formula": "K2PbZrS4", "space_group": "P2/m", "property": "Bader charges", "method": {"name": "r²SCAN+rVV10, with Bader's analysis of the density", "program": "our DFT code", "known_error": "In our tests on over 100 crystals, our DFT code's and VASP's mean charges of an element differed by 0.01 e in the median, and by about 0.3 e at most, in perchlorates, where our DFT code's match a calculation with all the electrons."}, "notes": ["Sites are numbered by element in the order of the structure's list, and are given only where an element's atoms differ by 0.05 e or more.", "A Bader charge is not an oxidation state: in a salt it's usually smaller, and in an alloy it also counts how the atoms share the space.", "Our own script averages the atoms' charges, and gives any maximum of the density on a bond between two like atoms of a non-metal or metalloid to those atoms.", "The values leave out spin–orbit coupling."], "caution": "The crystal's structure or ground state is in some doubt; see the notes after the results.", "values": {"mean_charges_e": {"K": 0.8, "Pb": 1.06, "Zr": 2.2, "S": -1.22}, "charges_of_unlike_sites_e": {"S1": -1.19, "S2": -1.25}, "mean_basin_volumes_Å3": {"K": 20.9, "Pb": 23.7, "Zr": 13.2, "S": 31.3}}, "structure": {"cell": {"a": 7.171, "b": 3.955, "c": 7.509, "beta": 106.9}, "sites": [["K", "1a", 0, 0, 0], ["K", "1e", 0.5, 0.5, 0], ["Pb", "1f", 0, 0.5, 0.5], ["Zr", "1g", 0.5, 0, 0.5], ["S", "2m", 0.2724, 0, 0.7068], ["S", "2n", 0.2933, 0.5, 0.302]], "relaxed_in": "r²SCAN+rVV10", "starting_structure": "a calculated one from the Alexandria database"}, "ground_state": {"method": "r²SCAN+rVV10", "program": "our DFT code", "energy_above_hull_meV_per_atom": 7, "magnetic_order": "none"}, "notes_on_the_results": {"notes": ["The remaining notes are on the crystal's structure and ground state.", "Spin–orbit coupling narrows the gap in r²SCAN+rVV10 little, if at all. In our tests on such compounds of Pb, Bi or Po, that gap was typically 20 to 30% narrower than HSE06's, which may itself be too wide."]}, "run_times": {"this_property": ["Our DFT code, r²SCAN+rVV10 single point with Bader charges (8 atoms, 200 k-points): 23 s on 4 vCPUs (Intel Xeon)."]}}